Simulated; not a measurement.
{"fragment": "Ru(cyclo[CH2CHCHCHCHCH])", "formula": "RuC6H7", "face": "RuAl(110)", "about": "Part of a network of reactions for the thermal atomic layer deposition of RuAl on itself. The slab was cut from the crystal at rev-vdW-DF2's lattice (a = 2.993 Å), and is 6.3 Å thick, with its lowest 50% of atoms held and Al and Ru outermost. In rev-vdW-DF2 its surface energy is 42% above that of the lowest face that was tried, (100), at chemical potentials midway between those of the film's equilibria with its two neighbouring solids. In rev-vdW-DF2's tests of this slab with Cl, CO and an adatom, a finer k-mesh than the energies' moved an energy of adsorption by up to 0.007 eV (0.4%), a wider cell (where the site was the same) by 0.01 eV (0.6%), and more held layers by 0.05 eV (2.7%), where the percentages are of those energies' mean size. The clean slab has no moment in rev-vdW-DF2, but r²SCAN+rVV10 has a magnetic state that is 1 meV an atom lower, which isn't used.", "method": "Plane-wave PAW DFT. rev-vdW-DF2 made the structures and vibrations, from starts that learned potentials proposed, and r²SCAN+rVV10, optB88-vdW and RPBE are single points on those structures. optB88-vdW is close kin to rev-vdW-DF2, so their agreement shows little, and RPBE has no dispersion, so it binds large fragments too weakly. A star marks what is adsorbed. Each fragment is alone in its cell on a clean face, where a film that grows is crowded and rough. Energies are electronic, with no zero-point energy unless they say so. The slab is Al32Ru32, with its lowest 32 atoms held, in a cell of 1.01 nm² by 25 Å, with a dipole correction. Its k-mesh is 2×2 shifted for structures and 3×3 for energies, which are extrapolated from a Gaussian smearing of 0.2 eV. Each energy had a search for lower electronic states. rev-vdW-DF2's also tested for a magnet, and the other methods have spin only where it found one. Free molecules and solids were relaxed in rev-vdW-DF2 too, in cells and meshes of their own, and each method has one cutoff for them and the slab. Atoms count as bonded within 1.22 times the sum of their covalent radii plus 0.1 Å, and hollows of different stacking aren't told apart. Wavenumbers are with the slab held still, so by the reduced mass the stretch of a bond to one of its atoms is too low, by up to about half where that atom is much the lighter.", "search": "The learned potential PET-MAD relaxed 112 starts, which were made by docking it at random sites. It then tried 96 changes to the lowest. Another learned potential relaxed 144 more starts. DFT relaxed 7 of the proposed structures. Its state came from none of those searches' starts, but from a second search or a saddle's descent.", "known_errors": ["Against 9 binding energies of H, O and small molecules on Ru, Rh and Ir, derived from measurements, the mean absolute error was 0.33 eV (29% of the mean size) in rev-vdW-DF2, 0.49 (43%) in r²SCAN+rVV10, 0.33 (29%) in optB88-vdW and 0.29 (25%) in RPBE. In rev-vdW-DF2, all of them were too strong. RPBE's error is mostly that of NH₃ and two alkanes, which it binds too weakly or not at all. In rev-vdW-DF2, 7 differences between them of over 0.2 eV (0.61 on average) were 25% off, and 100% had the right sign. So rev-vdW-DF2 missed our pass mark (0.2 eV and 25%, with differences under 50% off and 85% right in sign). Trends between faces are barely tested. No measured case had a halogen, a precursor or a large ligand, or was on Mo or a compound.", "In all 26 whole reactions that were checked against tabulated enthalpies (of metal halides, carbonyls and RuO₄), all four methods put the way from the gaseous precursor to the film too far uphill, by a mean 1.6 to 1.9 eV a molecule (47% to 57% of the mean size). Their spread doesn't show this error, and how it's shared among the steps is unknown.", "A random 75 early fragments were searched again, about three times as hard and from another seed. In rev-vdW-DF2 that found a state over 0.1 eV lower (3% of a mean formation energy) in 6 of them, by at most 0.8 eV. The larger ones among them had had about 50 to 65 starts on PET-MAD, where later ones have 112."], "first_starts_that_became_something_else_on_PET-MAD": {"Ru(cyclo[CCH2CHCHCHCH])* + H*": 2, "RuH(C6H6)*": 1, "Ru(CHCHCH2CHCHC)* + H*": 1}, "formation_energy_eV": {"reaction": "Ru(solid) + 6 CH4(g) → Ru(cyclo[CH2CHCHCHCHCH])* + 8.5 H2(g)", "rev-vdW-DF2": 5.75, "r²SCAN+rVV10": 6.39, "optB88-vdW": 5.8, "RPBE": 7.81, "range": "2.06 eV, 32% of their mean size (0.64 eV without RPBE)", "signs": "agree"}, "in_rev-vdW-DF2": {"bonded": "Ru to 2 Al and 2 Ru; C to 1 Ru (×4)", "bonds_to_the_slab_Å": {"Ru1–Ru(s)": [2.32, 2.4], "Ru1–Al(s)": [2.47, 3.04], "C2–Ru(s)": [2.22], "C4–Ru(s)": [2.3], "C11–Ru(s)": [2.22], "C13–Ru(s)": [2.26]}, "own_bonds_Å": {"C2–C4": 1.43, "Ru1–C6": 2.05, "C4–C6": 1.5, "C6–C8": 1.53, "C8–C11": 1.52, "C2–C13": 1.47, "C11–C13": 1.43}, "bader_charge_e": -0.9, "bader_charges_e": {"Ru1": -0.29, "C2": -0.12, "C4": -0.14, "C6": -0.2, "C8": 0.03, "C11": -0.12, "C13": -0.16}, "work_function_eV": {"clean": 4.91, "with_it": 4.08}, "d_band_centre_of_the_bonded_atoms_when_clean_eV": -0.83, "largest_move_of_a_slab_atom_Å": 0.21, "wavenumbers_cm-1": "99 109 112 166 203 214 243 305 326 384 444 524 546 552 753 767 807 815 839 875 914 920 962 999 1043 1109 1116 1160 1200 1270 1304 1346 1371 1396 1415 2634 2846 2860 3009 3030 3043 3055", "poses_and_their_eV_above_it_on_the_structures_mesh": [["Ru to 2 Al and 2 Ru; C to 1 Ru (×4)", 0.0], ["Ru to 2 Al and 2 Ru", 0.16], ["Ru to 2 Al and 2 Ru; C to 1 Ru (×2)", 0.49], ["Ru to 2 Al and 2 Ru; C to 1 Ru; H to 1 Ru", 0.51]], "structure_Å": "Ru1 0.00 0.00 1.66; C2 3.10 -3.03 2.23; H3 3.40 -3.99 2.64; C4 1.72 -2.66 2.29; H5 1.02 -3.43 2.66; C6 1.31 -1.26 2.61; H7 0.50 -1.29 3.40; C8 2.46 -0.34 3.05; H9 2.63 -0.51 4.14; H10 2.17 0.73 2.97; C11 3.77 -0.60 2.35; H12 4.58 0.05 2.70; C13 4.13 -1.98 2.16; H14 5.14 -2.30 2.41; Al(s) -2.06 1.55 0.06; Al(s) 1.53 -0.95 -0.02; Ru(s) 0.56 1.62 -0.02; Ru(s) -1.25 -0.97 -0.03; Ru(s) 2.31 -3.36 0.18; Ru(s) 4.06 -0.92 0.16"}, "notes_on_the_results": {"doubts": ["It has a ring that lies on the slab, and holds its Ru by only one carbon, so it's well on the way to splitting."]}, "run_times": ["a search for a fragment's poses with the learned potential PET-MAD (78 atoms): 466 s on 16 vCPUs (Intel Xeon).", "relaxations with a learned potential, and not DFT (78 atoms): 16 s on one shared H100.", "rev-vdW-DF2 relaxation of a slab, 8 runs (64 to 78 atoms): 22 to 665 s each on 16 vCPUs (AMD EPYC, Intel Xeon).", "rev-vdW-DF2 single point on a slab, with a search for lower electronic states, 3 runs (64 to 78 atoms): 15 to 615 s each on 16 vCPUs (AMD EPYC, Intel Xeon).", "r²SCAN+rVV10 single point on a slab, with a search for lower electronic states, 2 runs (64 to 78 atoms): 202 to 357 s each on 16 vCPUs (Intel Xeon).", "optB88-vdW single point on a slab, with a search for lower electronic states, 2 runs (64 to 78 atoms): 29 to 36 s each on 16 vCPUs (AMD EPYC).", "RPBE single point on a slab, with a search for lower electronic states, 2 runs (64 to 78 atoms): 24 to 33 s each on 16 vCPUs (AMD EPYC).", "rev-vdW-DF2 force constants of an adsorbate by finite differences in the DFT code, 3 runs (78 atoms): 425 to 997 s each on 16 vCPUs (Intel Xeon)."]}